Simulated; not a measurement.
{"formula": "Cu2RuO5", "space_group": "C2/m", "property": "surface energy and work function", "of": {"face": "(1 1 -1)", "termination": "O, with half a plane of Cu at 0.11 Å and O at 0.35 Å beneath it as cut"}, "method": {"name": "r²SCAN on a slab", "program": "dft", "known_error": "In our r²SCAN tests on four faces of Fe and Ni, work functions were 0.25 to 1.0 eV too low, and Fe's mean surface energy matched measurement; other magnets' are untested."}, "notes": ["The slab was started in the crystal's magnetic order, and no other was tried at the face.", "The surface stress is rough: in our test on one face of a metal, it went from 0.8 to 1.9 N/m with the mesh and the thickness.", "The moments are sizes, for each element's outermost atoms, however deep those lie. Each is within a sphere whose radius is about 0.4 of its atom's shortest bond, so a change in that bond at the face changes the value by that alone.", "The cut isn't flat, but goes round some atoms.", "The cut breaks 16.2 Cu–O (1.92 to 2.35 Å) bonds per nm², for the two new faces together.", "The slab is bare and stoichiometric. A learned potential (PET-OMat) chose its cut and starting positions, from which r²SCAN relaxed it. A reconstruction may have been missed, and no other thickness was tried.", "The remaining notes are on the crystal's structure and ground state.", "r²SCAN binds monovalent Cu in oxides too weakly against divalent Cu and the metal, by about 0.1 eV for each Cu atom in our test against measurement. So it makes Cu₂O unstable against CuO and Cu, though the real one is stable.", "r²SCAN can choose the wrong magnetic order, or give one to a crystal that really has none."], "caution": "Some of these results are doubtful; see the notes after them.", "structure": {"cell": {"a": 9.551, "b": 6.343, "c": 8.154, "beta": 121.36}, "sites": [["Cu", "4e", 0.25, 0.25, 0], ["Cu", "4i", 0.0502, 0, 0.1997], ["Ru", "4i", 0.391, 0, 0.6848], ["O", "4i", 0.156, 0, 0.0367], ["O", "4i", 0.2547, 0, 0.4352], ["O", "4i", 0.3033, 0, 0.8266], ["O", "8j", 0.0302, 0.2792, 0.7615]], "relaxed_in": "r²SCAN", "starting_structure": "a calculated one from the Open Quantum Materials Database", "slab": {"atoms": 96, "thickness_A": 14.6, "surface_cell": {"a": 7.67, "b": 11.47, "gamma": 80.2}}}, "values": {"surface_energy_J_per_m2": 0.41, "work_function_eV": 5.65, "tensile_surface_stress_averaged_over_directions_N_per_m": -0.4, "outer_atoms_move_out_from_slab_middle_A": {"O": {"least": -0.36, "greatest": -0.01}}, "moment_within_spheres_of_topmost_atoms_μB": {"Cu": 0.19, "Ru": {"least": 0.12, "greatest": 0.6}}, "their_moment_within_spheres_in_the_crystal_μB": {"Cu": 0.56, "Ru": 0.65}}, "ground_state": {"method": "r²SCAN", "program": "dft", "energy_above_hull_meV_per_atom": 110, "magnetic_order": "antiferromagnetic"}, "notes_on_the_results": {"notes": ["Relaxing moves Cu atoms by up to 1.3 Å, so the values are of a face that has rearranged, and may no longer end as it was cut.", "The slab has a gap of 0.12 eV, at whose middle the Fermi level is taken.", "The remaining notes are on the crystal's structure and ground state.", "Against the structure on which the magnetic orders were first compared, the lowest one's relaxation shifts atoms by up to 0.15 Å.", "Without a U, the gap in r²SCAN of a compound with moments on an open d shell can be several times too narrow.", "The ground state leaves out spin–orbit coupling, which is strong on Ru, and can change or remove the moments, and with them the order and any gap."]}, "run_times": {"this_property": ["The learned potential PET-OMat, first guess at the structure, which DFT may not use (32 atoms): 13 s on 4 vCPUs (AMD EPYC).", "The learned potential PET-OMat, screening and relaxations of candidate slabs, 4 runs: from 2.6 min (at most 96 atoms, 1 face) to 8.1 min (at most 133 atoms, 4 faces) on 16 vCPUs, summing to 23 min.", "r²SCAN relaxation in a fixed cell, 4 runs (spin-polarised, cell with vacuum): from 3.5 min (64 atoms, 24 k-points, 11 steps) to 26 min (96 atoms, 20 k-points, 19 steps) on 16 vCPUs, summing to 51 min.", "r²SCAN single point, 6 runs (spin-polarised): from 2.3 min (32 atoms, 560 k-points) to 9.0 min (96 atoms, 40 k-points, cell with vacuum) on 16 vCPUs, summing to 27 min.", "r²SCAN single point with band energies, 2 runs (96 atoms, spin-polarised, cell with vacuum): 13 min (40 k-points, bands at 17 k-points) and 15 min (36 k-points, bands at 14 k-points) on 16 vCPUs.", "Together these used 34 vCPU-hours.", "These runs were for 3 cuts of its faces together."]}}